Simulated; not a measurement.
{"formula": "PtSe2", "space_group": "R-3m", "property": "vacancy", "of": {"defect": "Pt vacancy", "charge": 0}, "method": {"name": "r²SCAN+rVV10 supercell, relaxed in a fixed cell", "program": "dft", "known_error": "In 25 pure metals the vacancy's energy was 0.3 eV from the measured one on average and up to 1.1 eV off, and five vacancies other than O's in compounds with a gap were 0.2 to 1.1 eV too low; no alloy or metallic compound was checked, and of magnetic compounds only two oxides, whose O vacancies were 0.3 and 0.9 eV too high."}, "notes": ["It is in a supercell of 72 atoms that repeats every 12.4 Å.", "In the compound the chemical potential of Pt is at most its element's, and wherever it is lower, the vacancy costs less by as much.", "Only the neutral defect was calculated, though in a crystal with a gap a charged one may cost less.", "The values leave out spin–orbit coupling."], "caution": "Some of these results are doubtful; see the notes after them.", "structure": {"cell": {"a": 3.708, "c": 33.216}, "sites": [["Pt", "6c", 0, 0, 0.0804], ["Se", "6c", 0, 0, 0.2132], ["Se", "6c", 0, 0, 0.3745]], "relaxed_in": "r²SCAN+rVV10", "starting_structure": "a calculated one from the Open Quantum Materials Database"}, "values": {"formation_energy_with_its_atom_put_in_its_element_eV": 3.41, "element_as": "fcc Pt (space group Fm-3m)", "change_of_net_moment_muB": 0.0}, "ground_state": {"method": "r²SCAN+rVV10", "program": "dft", "energy_above_hull_meV_per_atom": 5, "magnetic_order": "none"}, "notes_on_the_results": {"notes": ["With no atom moved, it would take 3.88 eV in a run without spin, and perhaps far less with spin. In the unrelaxed cell, electrons or holes crowd the bands, for which our own rough estimate has taken 0.19 eV off. Without such corrections, relaxing gains 0.66 eV.", "Relaxing moves the nearest atoms: 6 Se by between 0.43 Å inwards and 0.65 Å outwards. The distances that shorten by 0.4 Å or more, to under 3.6 Å, are 2 Se–Se from 3.39 to 2.51 Å and 2 Se–Se from 3.76 to 3.30 Å.", "The crystal's gap in r²SCAN+rVV10 is 0.18 eV, and the vacancy leaves no level deep in it, and no free electrons or holes.", "A learned potential (PET-OMat) gave DFT its first guess. It also pushed the atoms around this vacancy to look for other minima, and the lowest that it reached in that way led DFT to the same energy as another starting structure. From the undistorted crystal, DFT reached the same energy. Five further starting structures for DFT had a new bond or two between the vacancy's anions. Those gave no clearly lower form. Also relaxed: the same site from a starting structure with bonded anions, 0.01 eV higher (its largest move is Se's 0.65 Å and its shortest new contact is Se–Se at 2.51 Å).", "The remaining notes are on the crystal's structure and ground state.", "The crystal lies 5 meV per atom above another structure of this formula, a measured one (COD 1539198) in space group P-3m1.", "In r²SCAN+rVV10, a gap as narrow as this crystal's is often half the real one, or less."]}, "run_times": {"this_property": ["The learned potential PET-OMat, relaxations of a supercell with a vacancy (71 atoms, 1 defect position): 78 s on 16 vCPUs (AMD EPYC).", "r²SCAN+rVV10 relaxation in a fixed cell, 11 runs (8 k-points): from 78 s (72 atoms, 4 steps) to 12 min (71 atoms, spin-polarised, 17 steps) on 16 vCPUs (AMD EPYC), summing to 47 min.", "r²SCAN+rVV10 single point, 19 runs (71 atoms): from 55 s (8 k-points) to 3.7 min (3×3×3 k-mesh) on 16 vCPUs (AMD EPYC), summing to 42 min.", "r²SCAN+rVV10 single point, 2 runs (6 atoms): 12 s (96 k-points) and 22 s (324 k-points) on 4 vCPUs (AMD EPYC).", "Together these used 24 vCPU-hours.", "Its runs, timed or not, include those on the perfect crystal, but not any shared ones behind its element's energy."]}}